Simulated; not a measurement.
{"material": "amorphous Y₄₇Hf₂₇Zr₂₆ oxide", "family": "amorphous high-κ oxides", "design": {"base": "Y", "second": "Zr", "second_percent": 26, "third": "Hf", "third_percent": 27, "fourth": null, "fourth_percent": 0, "nitrogen": 0}, "nominal_atomic_percent": {"Hf": 9.76, "O": 63.83, "Y": 17.0, "Zr": 9.4}, "method": "One cell of this glass, which learned potentials quenched from the melt and DFT then relaxed. One cell's values scatter about the glass's. Springs kept the hot anions from pairing. So fast a quench leaves more disorder than a real glass has, and the composition may really crystallise or unmix. VASP then calculated the cells in r²SCAN+rVV10 at one k-point, without spin. A cell counts as relaxed if no force is over 0.15 eV/Å. A learned potential proposes how the ions follow a strain or a field, and directions in which it slides are pinned. That can leave one cell's modulus a fifth too high. The moduli are Voigt's averages, an upper bound. Neighbours are counted within 1.32 times the cation's usual distance to its three nearest anions, and their means are over the cations. The mean bond length averages each kind of bond's median. The formation energy is from the elements' crystals and molecules, whose runs had their own cutoff and k-meshes, with no correction. The electrons' responses are plain r²SCAN's. The spectrum is of independent electrons on a finer mesh, with the empty bands raised by HSE06's shift. Tauc's line is fitted where α is 30,000 to 200,000 per cm, and no gap is given where it ends well below the cells' lowest transitions. The index is at 633 nm, from ε∞ in a finite field, with that spectrum's dispersion.", "check_against_measurements": {"summary": "Against measurements on dense films and bulk glasses of oxides and oxynitrides, this method's mean error, and its root-mean-square error in a change, were: density 1% low and 5% (45 cases); Young's modulus 18% low and 21% (29 cases); index 1% high and 3% (34 cases); dielectric constant κ 3% low and 37% (76 cases); Tauc gap 13% low and 23% (31 cases, and 1 with no value). Over amorphous materials of all sorts, they were 1% high and 2% for 50 bond lengths, and 1% high and 13% for 53 coordination numbers. No formation energy or thermal conductivity was compared.", "properties": {"density": {"bar": "met", "least_change_taken_as_resolved": "12%"}, "Young's modulus": {"bar": "missed, with an error in a change of 21% (23% among films), against a bar of 11% and 64% for predicting no change", "least_change_taken_as_resolved": "26%"}, "refractive index": {"bar": "missed, with an error in a change of 4.1% among films, against a bar of 3.5% and 19% for predicting no change", "least_change_taken_as_resolved": "7%"}, "dielectric constant κ": {"bar": "missed, with an error in a change of 37% (45% among films), against a bar of 15% and 90% for predicting no change", "least_change_taken_as_resolved": "57%"}, "Tauc gap": {"bar": "missed, with an error in a change of 23%, against a bar of 9% and 39% for predicting no change", "least_change_taken_as_resolved": "26%"}, "mean bond length": {"bar": "missed, with an error in a change of 2.7% among films, against a bar of 2% and 22% for predicting no change", "least_change_taken_as_resolved": "4%"}, "mean coordination number": {"bar": "missed, with an error in a change of 13% (15% among films), against a bar of 10% and 69% for predicting no change", "least_change_taken_as_resolved": "17%"}}}, "atoms_in_the_cell": {"Hf": 10, "O": 62, "Y": 16, "Zr": 9}, "density_g_per_cm3": 6.271, "youngs_modulus_gpa": 126.969, "mean_coordination": 6.057, "mean_bond_length_angstrom": 2.192, "formation_energy_ev_per_atom": -3.761, "static_dielectric_constant": 18.631, "refractive_index": 2.036, "tauc_gap_ev": 5.577, "bulk_modulus_gpa": 106.037, "shear_modulus_gpa": 48.818, "electronic_dielectric_constant": 4.022, "hse06_gap_between_levels_at_gamma_ev": 5.456, "failures": [], "structure_from_the_learned_potential": {"cubic_cell_side_angstrom": 10.999, "positions_angstrom": {"Hf": [[8.614, 2.51, 2.529], [0.167, 8.416, 4.704], [1.672, 9.674, 9.827], [7.657, 4.226, 10.104], [2.705, 10.33, 6.851], [6.102, 9.497, 2.089], [1.266, 1.792, 8.358], [2.488, 8.752, 1.932], [9.763, 1.238, 10.209], [8.402, 7.484, 2.712]], "O": [[7.826, 9.975, 6.419], [1.058, 10.603, 8.094], [5.586, 3.644, 9.989], [9.039, 5.878, 3.707], [7.254, 7.605, 4.627], [2.389, 5.552, 6.645], [1.191, 7.892, 9.172], [6.433, 10.053, 9.144], [3.461, 9.754, 8.867], [1.473, 8.736, 6.346], [3.058, 6.918, 1.585], [10.071, 4.763, 6.151], [8.091, 9.585, 2.75], [5.971, 0.166, 0.989], [9.461, 8.27, 9.062], [2.429, 3.458, 8.711], [9.931, 2.359, 0.931], [0.705, 8.956, 0.673], [6.219, 10.287, 4.315], [6.976, 7.545, 7.55], [9.244, 10.598, 0.198], [7.099, 1.772, 3.653], [6.757, 6.095, 10.075], [10.775, 2.933, 9.306], [4.278, 9.479, 5.962], [2.281, 0.356, 5.162], [4.12, 6.316, 9.372], [0.974, 0.234, 2.299], [9.651, 0.45, 8.358], [8.703, 7.734, 0.752], [7.412, 3.44, 1.127], [6.901, 4.764, 5.206], [9.851, 3.046, 3.936], [3.61, 5.297, 4.266], [4.231, 9.525, 2.721], [1.082, 5.582, 10.597], [1.544, 3.52, 4.246], [5.508, 8.667, 0.24], [4.707, 4.616, 1.777], [6.362, 7.267, 2.226], [9.409, 5.086, 10.629], [4.341, 2.477, 4.885], [0.936, 0.733, 10.314], [7.765, 4.564, 7.987], [2.982, 10.143, 0.416], [0.412, 2.15, 6.625], [0.23, 4.889, 2.116], [1.995, 8.746, 3.787], [8.203, 1.633, 6.101], [10.28, 10.364, 5.086], [5.733, 1.633, 7.59], [3.754, 1.507, 2.268], [1.909, 3.127, 0.883], [10.299, 8.346, 2.887], [9.866, 7.767, 6.037], [3.087, 1.226, 7.651], [4.048, 1.41, 10.439], [0.956, 6.5, 4.442], [9.456, 0.698, 3.04], [5.033, 6.909, 5.865], [8.133, 2.252, 9.5], [4.668, 4.002, 7.086]], "Y": [[7.48, 0.532, 7.995], [4.18, 0.382, 4.112], [7.48, 8.184, 9.8], [8.412, 6.17, 6.147], [2.515, 4.798, 2.354], [4.988, 6.38, 0.42], [5.674, 5.784, 7.944], [5.359, 2.568, 1.046], [5.718, 5.891, 3.914], [9.485, 3.09, 7.344], [2.174, 5.824, 8.779], [10.55, 7.21, 10.633], [2.911, 7.264, 5.386], [0.409, 1.323, 4.448], [10.199, 9.455, 7.416], [6.286, 2.816, 5.74]], "Zr": [[8.126, 0.061, 4.606], [6.207, 8.675, 5.964], [10.754, 4.888, 4.2], [0.068, 4.039, 0.29], [10.146, 10.124, 1.855], [4.359, 2.632, 8.658], [4.86, 10.425, 10.307], [2.267, 1.174, 1.009], [3.033, 3.907, 5.611]]}}, "structure_relaxed_by_dft": {"cubic_cell_side_angstrom": 10.995, "positions_angstrom": {"Hf": [[8.62, 2.51, 2.537], [0.177, 8.427, 4.704], [1.663, 9.675, 9.818], [7.641, 4.227, 10.097], [2.709, 10.325, 6.85], [6.098, 9.488, 2.093], [1.262, 1.789, 8.353], [2.476, 8.76, 1.93], [9.762, 1.242, 10.21], [8.401, 7.476, 2.725]], "O": [[7.838, 9.971, 6.404], [1.057, 10.602, 8.086], [5.581, 3.642, 9.996], [9.022, 5.844, 3.686], [7.269, 7.592, 4.617], [2.404, 5.549, 6.644], [1.183, 7.893, 9.167], [6.434, 10.057, 9.143], [3.455, 9.759, 8.862], [1.48, 8.726, 6.351], [3.054, 6.925, 1.601], [10.073, 4.77, 6.16], [8.097, 9.583, 2.749], [5.972, 0.168, 0.998], [9.455, 8.281, 9.068], [2.43, 3.464, 8.689], [9.936, 2.356, 0.936], [0.694, 8.954, 0.675], [6.222, 10.262, 4.284], [6.977, 7.544, 7.546], [9.224, 10.598, 0.195], [7.102, 1.776, 3.658], [6.745, 6.093, 10.074], [10.783, 2.928, 9.304], [4.307, 9.531, 5.965], [2.271, 0.361, 5.167], [4.108, 6.319, 9.365], [0.975, 0.22, 2.287], [9.664, 0.443, 8.362], [8.691, 7.731, 0.757], [7.416, 3.426, 1.115], [6.892, 4.766, 5.208], [9.851, 3.041, 3.95], [3.615, 5.277, 4.281], [4.219, 9.527, 2.705], [1.087, 5.587, 10.598], [1.54, 3.521, 4.244], [5.5, 8.666, 0.232], [4.713, 4.621, 1.794], [6.349, 7.282, 2.227], [9.405, 5.081, 10.614], [4.339, 2.461, 4.904], [0.93, 0.729, 10.306], [7.748, 4.558, 7.978], [2.977, 10.137, 0.408], [0.414, 2.154, 6.616], [0.23, 4.887, 2.118], [1.995, 8.756, 3.788], [8.205, 1.636, 6.104], [10.284, 10.354, 5.068], [5.738, 1.63, 7.608], [3.748, 1.507, 2.278], [1.914, 3.133, 0.88], [10.294, 8.327, 2.892], [9.869, 7.749, 6.027], [3.089, 1.227, 7.651], [4.036, 1.41, 10.445], [0.96, 6.496, 4.433], [9.452, 0.702, 3.028], [5.033, 6.93, 5.844], [8.143, 2.259, 9.48], [4.674, 3.998, 7.082]], "Y": [[7.491, 0.526, 7.991], [4.172, 0.366, 4.119], [7.47, 8.185, 9.8], [8.401, 6.167, 6.155], [2.514, 4.798, 2.368], [4.975, 6.383, 0.419], [5.66, 5.791, 7.937], [5.358, 2.566, 1.059], [5.714, 5.88, 3.897], [9.482, 3.085, 7.34], [2.156, 5.835, 8.768], [10.537, 7.203, 10.635], [2.905, 7.243, 5.368], [0.41, 1.328, 4.445], [10.199, 9.436, 7.408], [6.286, 2.819, 5.761]], "Zr": [[8.123, 0.057, 4.589], [6.213, 8.676, 5.948], [10.751, 4.887, 4.208], [0.071, 4.038, 0.291], [10.134, 10.105, 1.847], [4.35, 2.632, 8.659], [4.858, 10.421, 10.302], [2.273, 1.178, 1.005], [3.024, 3.878, 5.626]]}}, "run_times": ["melt and quench on the learned potential PET-MAD-S 1.6 (with VASP's single points, to correct its pressure), 6 runs (97 to 102 atoms): 7,887 to 11,535 s each on 4 vCPUs (AMD EPYC).", "r²SCAN+rVV10 relaxation in VASP, 6 runs (97 to 102 atoms): 309 to 1,495 s each on 16 vCPUs (AMD EPYC, Intel Xeon).", "r²SCAN response to a field in VASP, 4 runs (97 to 102 atoms): 1,194 to 2,996 s each on 16 vCPUs (AMD EPYC, Intel Xeon).", "r²SCAN+rVV10 force constants in VASP, 4 runs (97 to 102 atoms): 559 to 823 s each on 16 vCPUs (AMD EPYC).", "r²SCAN+rVV10 elastic constants in VASP, 6 runs (97 to 102 atoms): 879 to 1,865 s each on 16 vCPUs (AMD EPYC).", "HSE06 levels in VASP, 4 runs (97 to 102 atoms): 279 to 501 s each on 16 vCPUs (AMD EPYC).", "r²SCAN optical spectrum in VASP, 4 runs (97 to 102 atoms): 802 to 942 s each on 16 vCPUs (AMD EPYC, Intel Xeon)."]}